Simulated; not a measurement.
{"formula": "TaNiRuRh", "space_group": "Pmmm", "property": "Mössbauer parameters", "of": {"nucleus": "99Ru"}, "method": {"name": "r²SCAN", "program": "dft", "known_error": "In our tests its isomer shifts missed 11 measured ones by 0.06 mm/s on average, of a range of 1.9."}, "notes": ["The parameters are for atoms at rest. Velocities are for the γ ray of 89.4 keV. The coupling is eQVzz, for the excited level's tabulated quadrupole moment Q of +231 mb (Stone, IAEA, INDC(NDS)-0833, 2021).", "The hyperfine field rests on the calculated magnetic order, leaves out its orbital and dipolar parts, which can be as large, and isn't given as a value. In our tests on two oxides, with parallel spins, it was 0.9 and 2.9 times the measured one.", "The isomer shift is against Ru metal, from the density at the nucleus by a straight line that is fitted to the measured shifts of 11 sites. Four of those are complex ions, which we calculated in salts of our own choice. We haven't compared this nucleus's calculated couplings with measured ones.", "Spin–orbit coupling is left out, which can move the gradients at and beside Ta. In our tests it moved some heavy elements' by next to nothing, and Bi's in Bi₂Se₃ by over half.", "The gradients are those of the magnetic state, whose order, uneven filling of the orbitals or slight distortion can give a site a gradient or an asymmetry that the structure's symmetry forbids.", "Where the asymmetry is near 1, the signs and Vzz's axis say little."], "caution": "The crystal's structure or ground state is in some doubt; see the notes after the results.", "values": {"sites": {"Ru": {"isomer_shift_mm_per_s": -0.03, "quadrupole_coupling_mm_per_s": -0.37, "Vzz_1e21_V_per_m2": -4.76, "asymmetry": 0.96, "Vzz_axis": "along c", "contact_hyperfine_field_T": null}}}, "structure": {"cell": {"a": 3.674, "b": 3.82, "c": 3.903}, "sites": [["Ta", "1a", 0, 0, 0], ["Ni", "1g", 0, 0.5, 0.5], ["Ru", "1f", 0.5, 0.5, 0], ["Rh", "1d", 0.5, 0, 0.5]], "relaxed_in": "r²SCAN", "starting_structure": "a calculated one from the Alexandria database"}, "ground_state": {"method": "r²SCAN", "program": "dft", "energy_above_hull_meV_per_atom": 20, "magnetic_order": "ferromagnetic", "kind_of_order_is_decided_in_this_method": false}, "notes_on_the_results": {"notes": ["At Ru the calculation gives a contact hyperfine field of −2.2 T, counted as positive along the crystal's net spin moment.", "By Löwdin's projections, Ru's d orbitals hold 7.39 electrons, and dxy + dx²−y² − (dxz + dyz)/2 − dz² is +0.03, with z along the axis of Vzz. These counts move charge from anions to cations, so they compare only between sites with like neighbours, and to about 0.03 electron. A positive imbalance makes Vzz more positive, but uneven p orbitals, which aren't counted, often outweigh it.", "The remaining notes are on the crystal's structure and ground state.", "DFT often gives a metal weak moments that the real one lacks, so this one's may not be real."]}, "run_times": {"this_property": ["r²SCAN single point with electric field gradients, 2 runs (4 atoms, spin-polarised): 1.7 min (7,200 k-points) and 3.6 min (18,480 k-points) on 16 vCPUs (AMD EPYC).", "r²SCAN single point (4 atoms, 3,744 k-points, spin-polarised): 50 s on 16 vCPUs (AMD EPYC).", "Together these used 98 vCPU-minutes."]}}